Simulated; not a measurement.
{"formula": "Na4CoIr3S8", "space_group": "R-3m", "property": "Bader charges", "method": {"name": "r²SCAN, with Bader's analysis of the density", "program": "our DFT code", "known_error": "In our tests on over 100 crystals, our DFT code's and VASP's mean charges of an element differed by 0.01 e in the median, and by about 0.3 e at most, in perchlorates, where our DFT code's match a calculation with all the electrons."}, "notes": ["Sites are numbered by element in the order of the structure's list, and are given only where an element's atoms differ by 0.05 e or more.", "A Bader charge is not an oxidation state: in a salt it's usually smaller, and in an alloy it also counts how the atoms share the space.", "Our own script averages the atoms' charges, and gives any maximum of the density on a bond between two like atoms of a non-metal or metalloid to those atoms.", "The values leave out spin–orbit coupling."], "structure": {"cell": {"a": 7.19, "c": 18.648}, "sites": [["Na", "3a", 0, 0, 0], ["Na", "9e", 0.5, 0, 0], ["Co", "3b", 0, 0, 0.5], ["Ir", "9d", 0.5, 0, 0.5], ["S", "6c", 0, 0, 0.2297], ["S", "18h", 0.1625, 0.8375, 0.5622]], "relaxed_in": "r²SCAN", "starting_structure": "a calculated one from the Alexandria database"}, "values": {"mean_charges_e": {"Na": 0.86, "Co": 0.83, "Ir": 0.58, "S": -0.75}, "charges_of_unlike_sites_e": {"S1": -0.71, "S2": -0.76}, "mean_basin_volumes_Å3": {"Na": 9.0, "Co": 9.9, "Ir": 16.2, "S": 23.0}}, "ground_state": {"method": "r²SCAN", "program": "our DFT code", "energy_above_hull_meV_per_atom": 19, "magnetic_order": "none"}, "notes_on_the_results": {"notes": ["The remaining notes are on the crystal's structure and ground state.", "At its size, the gap in r²SCAN is typically 20 to 40% too narrow, by our tests, and can be under half the real one."]}, "run_times": {"this_property": ["Our DFT code, r²SCAN single point with Bader charges (16 atoms, 162 k-points): 36 s on 4 vCPUs (Intel Xeon)."]}}